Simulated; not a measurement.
{"formula": "Sc2Pt4AlSi", "space_group": "Amm2", "property": "relaxed structure and formation energy", "method": {"name": "r²SCAN", "program": "our DFT code", "known_error": "On alloys and other crystals with few anions or none in our tests, it missed measured formation enthalpies by 0.05 eV per atom and volumes by 1.5% on average. Its competing phases and elements may have used any of our builds. Put on one zero, their energies agreed within 0.13 meV per atom in nine of ten, but about one magnetic run in fifty ended in another state."}, "notes": ["A learned potential took the relaxation's first steps, and DFT finished it. No distortion of lower symmetry was looked for, except any that an order of spins or orbitals brings, so the crystal may be unstable against one.", "The values with spin–orbit coupling rest on a further run, with no atom moved. All the others leave it out. In our tests on six compounds, our DFT code and VASP differed by 0.01 eV per atom on average in the coupling's effect on the formation energy.", "The hull is built from a list of measured and predicted phases of these elements, in the same method. Most of those were relaxed by a learned potential and then loosely by DFT, which in a few left the potential's cell as it was.", "In our tests the cohesive energies of 22 transition metals missed by 0.4 eV per atom on average, and a compound carries its elements' errors in proportion.", "The states at the Fermi level are averaged over about 0.1 eV.", "A label such as Sc1 counts that element's sites, in the structure's order.", "The formation energy is relative to hcp Sc (ferromagnetic in r²SCAN, unlike the real metal; the moments lower that metal by about 40 meV per Sc atom), fcc Pt, fcc Al and diamond Si.", "Our list of phases has no other structure of this formula, so none was compared."], "structure": {"cell": {"a": 7.113, "b": 3.556, "c": 10.193}, "sites": [["Sc", "2a", 0, 0, 0], ["Sc", "2b", 0.5, 0, 0.086], ["Pt", "4c", 0.2062, 0, 0.6772], ["Pt", "4c", 0.3017, 0, 0.4076], ["Al", "2a", 0, 0, 0.2779], ["Si", "2b", 0.5, 0, 0.8072]], "relaxed_in": "r²SCAN", "before_relaxation": {"source": "a calculated one from the Open Quantum Materials Database", "space_group": "Amm2", "cell": {"a": 7.133, "b": 3.621, "c": 10.147}, "sites": [["Sc", "2a", 0, 0, 0], ["Sc", "2b", 0.5, 0, 0.093], ["Pt", "4c", 0.2058, 0, 0.6806], ["Pt", "4c", 0.3013, 0, 0.4111], ["Al", "2a", 0, 0, 0.2792], ["Si", "2b", 0.5, 0, 0.8129]]}}, "values": {"formation_energy_eV_per_atom": -1.215, "energy_above_hull_meV_per_atom": 42, "cohesive_energy_eV_per_atom": 6.09, "band_gap_eV": 0.0, "states_at_fermi_level_per_eV_per_atom": 0.27, "unenhanced_sommerfeld_coefficient_mJ_per_K2_per_mol_of_atoms": 0.64, "density_g_per_cm3": 11.92, "volume_Å3_per_atom": 16.11, "magnetic_order": "none", "formation_energy_with_spin_orbit_eV_per_atom": -1.191, "band_gap_with_spin_orbit_eV": 0.0, "states_at_fermi_level_with_spin_orbit_per_eV_per_atom": 0.27, "dimensions_of_bonding": 3, "is_polar": true, "nearest_neighbours_Å": {"Pt–Si": 2.48, "Pt–Al": 2.52, "Sc–Al": 2.83, "Sc–Si": 2.84}, "neighbours": {"Sc1": "3 Al (1 at 2.83 and 2 at 2.88 Å), 8 Pt (4 at 2.93 and 4 at 2.94 Å) and 4 Sc (2 at 3.56 and 2 at 3.66 Å) [2 more Pt at 3.60 Å]", "Sc2": "3 Si (1 at 2.84 and 2 at 2.87 Å), 8 Pt (4 at 2.90 and 4 at 2.91 Å) and 4 Sc (2 at 3.56 and 2 at 3.66 Å) [2 more Pt at 3.57 Å]", "Pt1": "1 Si at 2.48 Å, 2 Al at 2.52 Å, 4 Pt (1 at 2.83, 1 at 2.93 and 2 at 3.02 Å) and 4 Sc (2 at 2.90 and 2 at 2.93 Å)", "Pt2": "2 Si at 2.49 Å, 1 Al at 2.52 Å, 4 Pt (1 at 2.82, 1 at 2.83 and 2 at 3.02 Å) and 4 Sc (2 at 2.91 and 2 at 2.94 Å)", "Al": "6 Pt at 2.52 Å and 3 Sc (1 at 2.83 and 2 at 2.88 Å)", "Si": "6 Pt (2 at 2.48 and 4 at 2.49 Å) and 3 Sc (1 at 2.84 and 2 at 2.87 Å)"}, "shortest_distances_of_other_pairs_Å": {"Al–Al": 3.56, "Si–Si": 3.56, "Al–Si": 3.99}, "lowest_mixture_of_other_formulas": [{"formula": "Sc4Pt7Si2", "space_group": "Pbam", "share_of_atoms": 0.406, "formation_energy_eV_per_atom": -1.259, "structure_is_from": "the Materials Project"}, {"formula": "ScPt3Al2", "space_group": "P6_3/mmc", "share_of_atoms": 0.375, "formation_energy_eV_per_atom": -1.243, "structure_is_by_analogy": true}, {"formula": "Sc2Pt3Si2", "space_group": "Pbam", "share_of_atoms": 0.219, "formation_energy_eV_per_atom": -1.274, "structure_is_from": "the Materials Project"}], "energy_above_that_mixture_meV_per_atom": 42}, "notes_on_the_results": {"notes": ["No lower state came from starting with parallel spins."]}, "run_times": {"relaxation_and_ground_state": ["The learned potential PET-MAD, first guess at the structure, which DFT may not use (8 atoms): 9 s on 4 vCPUs (AMD EPYC).", "Our DFT code, r²SCAN single point, 5 runs (8 atoms): from 11 s (240 k-points, light settings) to 32 s (750 k-points) on 4 vCPUs (AMD EPYC), summing to 96 s.", "Our DFT code, r²SCAN relaxation, 2 runs (8 atoms): 15 s (288 k-points, 10 steps) and 25 s (750 k-points, 7 steps) on 16 vCPUs (AMD EPYC).", "Our DFT code, r²SCAN single point with band energies (8 atoms, 400 k-points, bands at 295 k-points): 17 s on 16 vCPUs (AMD EPYC).", "Our DFT code, r²SCAN single point with density of states (8 atoms, 144 k-points, 1,152-point k-mesh for the density of states): 22 s on 4 vCPUs (AMD EPYC).", "Our DFT code, r²SCAN+SOC single point with density of states (8 atoms, 144 k-points, 1,152-point k-mesh for the density of states): 23 s on 16 vCPUs (AMD EPYC).", "Together these used 30 vCPU-minutes."]}}